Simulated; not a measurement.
{"formula": "SrCr2F6", "space_group": "C2/m", "property": "relaxed structure and formation energy", "method": {"name": "r²SCAN+U (U = 1 eV on Cr)", "program": "dft", "known_error": "On oxides and halides with a U in our tests, it missed measured formation enthalpies by 0.03 eV per atom and volumes by 1% on average. Its competing phases and elements may have used any of our builds. Put on one zero, their energies agreed within 0.13 meV per atom in nine of ten, but about one magnetic run in fifty ended in another state."}, "notes": ["A learned potential took the relaxation's first steps, and DFT finished it. No distortion of lower symmetry was looked for, except any that an order of spins or orbitals brings, so the crystal may be unstable against one.", "The hull is built from a list of measured and predicted phases of these elements, in the same method. Most of those were relaxed by a learned potential and then loosely by DFT, which in a few left the potential's cell as it was.", "The energies of the metals with a U, and of O₂, F₂ and Cl₂, each have a shift that is fitted to measured formation enthalpies.", "In our tests on fluorides of Cr and Co, the method favoured the metal's higher valence by about 0.2 eV per metal atom, which bears on the energy above the hull.", "A label such as F1 counts that element's sites, in the structure's order.", "The formation energy is relative to fcc Sr (ferromagnetic in r²SCAN, unlike the real metal; the moments lower that metal by about 8 meV per Sr atom), Cr's fitted energy and F₂'s fitted energy.", "Our list of phases has no other structure of this formula, so none was compared.", "Its gap is called direct or indirect in the zone of the magnetic cell, which is twice as large as the crystal's primitive cell and folds its bands.", "In our tests on five chlorides and bromides, the gap in r²SCAN with a U was up to 1.5 eV too narrow. We have tested no fluoride, whose gap may be several eV too narrow.", "r²SCAN+U can choose the wrong magnetic order, or give one to a crystal that really has none."], "caution": "Some of these results are doubtful; see the notes after them.", "values": {"formation_energy_eV_per_atom": -3.163, "energy_above_hull_meV_per_atom": 71, "band_gap_eV": 2.49, "gap_is_direct": true, "least_direct_gap_eV": 2.49, "density_g_per_cm3": 3.67, "volume_Å3_per_atom": 15.37, "magnetic_order": "antiferromagnetic", "kind_of_order_is_decided_in_this_method": true, "net_moment_μB_per_formula_unit": 0.0, "dimensions_of_bonding": 3, "is_polar": false, "nearest_neighbours_Å": {"Cr–F": 1.96, "Sr–F": 2.42}, "neighbours": {"Sr": "6 F (4 at 2.42 and 2 at 2.48 Å) [SrF₆ octahedron, angles 87 to 93°]", "Cr": "6 F (2 at 1.96, 2 at 2.02 and 2 at 2.42 Å) [CrF₆ octahedron, uneven bonds, angles 82 to 97°]", "F1": "2 Cr at 2.02 Å (98° apart) and 1 Sr at 2.48 Å", "F2": "2 Cr at 1.96 and 2.42 Å and 1 Sr at 2.42 Å"}, "shortest_distances_of_other_pairs_Å": {"Cr–Cr": 3.05, "Sr–Cr": 3.97}, "lowest_mixture_of_other_formulas": [{"formula": "SrCrF4", "space_group": "I4/mcm", "share_of_atoms": 0.667, "formation_energy_eV_per_atom": -3.498, "structure_is_from": "the Materials Project"}, {"formula": "CrF3", "space_group": "R-3c", "share_of_atoms": 0.296, "formation_energy_eV_per_atom": -3.044, "structure_is_from": "the Materials Project"}, {"formula": "Cr", "share_of_atoms": 0.037}], "energy_above_that_mixture_meV_per_atom": 71}, "structure": {"cell": {"a": 5.936, "b": 9.096, "c": 5.14, "beta": 94.42}, "sites": [["Sr", "2a", 0, 0, 0], ["Cr", "4h", 0, 0.3325, 0.5], ["F", "4i", 0.3561, 0, 0.2876], ["F", "8j", 0.1556, 0.1824, 0.7218]], "relaxed_in": "r²SCAN+U (U = 1 eV on Cr)", "before_relaxation": {"source": "a calculated one from the Alexandria database", "space_group": "C2/m", "cell": {"a": 5.947, "b": 9.333, "c": 5.185, "beta": 93.57}, "sites": [["Sr", "2a", 0, 0, 0], ["Cr", "4h", 0, 0.3316, 0.5], ["F", "4i", 0.3564, 0, 0.2874], ["F", "8j", 0.1589, 0.1808, 0.7227]]}}, "notes_on_the_results": {"notes": ["Through its 6 F, Sr shares corners with 12 Cr. Through its 6 F, Cr shares edges with 3 Cr, and corners with 6 Sr.", "The lowest calculated mixture of competing phases rests on the fitted energy of Cr, with which that metal's compounds are usually off by 0.1 eV for each of its atoms, and seldom by over 0.3. Alloys and other metal-rich compounds of Cr are left out in r²SCAN+U, and one of them might lower the mixture.", "Occupations of the d shells' natural orbitals, out of 1 for each spin, with U = 1 eV on Cr: Cr, majority 0.99 × 2, 0.98, 0.95, 0.17 and minority 0.13, 0.06 × 2, 0.04 × 2.", "The electrons with a U may settle in several states, and this is the lowest that a search found in this cell."]}, "run_times": {"relaxation_and_ground_state": ["The learned potential PET-OMat, first guess at the structure, which DFT may not use (9 atoms): 9 s on 4 vCPUs (AMD EPYC).", "r²SCAN+U single point, 15 runs (spin-polarised): from 10 s (9 atoms, 72 k-points) to 21 s (18 atoms, 48 k-points, light settings) on 4 vCPUs (AMD EPYC), summing to 3.4 min.", "r²SCAN+U single point, 6 runs (spin-polarised): from 6 s to 16 s (both of those: 18 atoms, 54 k-points, light settings) on 16 vCPUs, summing to 62 s.", "r²SCAN+U search for the lowest filling of the orbitals, 2 runs (spin-polarised, light settings): 9 s (18 atoms, 12 k-points) and 49 s (9 atoms, 3×3×3 k-mesh) on 4 vCPUs (Intel Xeon).", "r²SCAN+U relaxation, 2 runs (spin-polarised): 9 s (9 atoms, 72 k-points, 7 steps) and 14 s (18 atoms, 36 k-points, 5 steps) on 16 vCPUs (AMD EPYC).", "r²SCAN+U single point with band energies, 2 runs (18 atoms, 144 k-points, spin-polarised): 22 s (bands at 44 k-points) and 35 s (bands at 100 k-points) on 16 vCPUs (AMD EPYC).", "Together these used 56 vCPU-minutes."]}}